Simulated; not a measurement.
{"formula": "SrCF", "space_group": "C2/m", "property": "point defect", "of": {"defect": "interstitial H"}, "method": {"name": "r²SCAN supercell at one k-point, searched from several starting structures in PBEsol, relaxed in VASP, given its energies by single points in our DFT code, corrected for its size, and set against HSE06's band edges", "program": "VASP 6.6.1 for the supercells' structures, with our DFT code for their energies, our DFT code for the band edges and the permittivity, and pydefect 0.10.1 for the correction", "known_error": "Hydrogen's levels were 0.07 eV from measured ones on average in eight semiconductors, though in wide gaps it came out deep where a shallow state is also seen; formation energies were 0.5 eV off for Schottky and Frenkel pairs, nearly all in halides, and a like calculation of neutral oxygen vacancies was 0.8 eV off. All those tests but the oxygen vacancies' had VASP's energies for the supercells, and not our DFT code's. The cells weren't relaxed again in our DFT code, which would usually change the energies only slightly. A capture's relaxation and emission peak are more sensitive to that."}, "notes": ["Charges from +1 to −1 were calculated, in a supercell of 48 atoms whose images lie 9.7 Å apart. There, at one mean-value k-point, away from Γ, VASP relaxed twelve defect structures with PBEsol, and then, with r²SCAN, the best at each charge that the defect held. A relaxation stops, often at its first step in the second functional, once it is predicted to gain under 4 meV more in the first or 8 meV in the second, and that gain is counted. One that runs out of steps may have up to 50 meV left. The size correction (after Kumagai and Oba) uses a static permittivity of 7.3 to 7.4 by axis.", "Only its likeliest places were calculated, so a lower one may have been missed. Only the nearest neighbours are listed, so longer bonds may be left out. HSE06 often makes so wide a gap too narrow, by a few tenths of an eV or, in the widest, by over 2 eV, so levels may lie further from one edge or both than is given, and one just inside the true gap may be missed. The edges' error also passes into the formation energies of charged states, and of those with a shallow or localised carrier.", "The remaining notes are on the crystal's structure and ground state.", "The gap in r²SCAN is typically 20 to 30% too narrow, by our tests."], "values": {"host_band_gap_eV": 5.02, "stable_charges": [1, -1], "transition_levels": [{"charges": "+1/-1", "above_valence_band_eV": 3.29, "below_conduction_band_eV": 1.73}], "formation_energy_with_fermi_level_at_valence_band_top_eV": {"+1": -1.62, "0": 1.94, "-1": 4.96}, "formation_energy_with_fermi_level_in_mid_gap_eV": 0.89, "growth_for_these_energies": {"favours_the_defect": "most", "chemical_potentials_from_elements_at_0_K_eV": {"H": -0.83}, "in_equilibrium_with": ["the phases into which the crystal would decompose, in its place", "solid Sr₂C₃ from our own calculations", "solid SrC₆ from the Materials Project", "solid Sr₂C₆H₃ from our own calculations"]}, "capture_of_a_carrier": {"charge_before": -1, "captures": "hole", "zero_phonon_line_eV": 3.02, "relaxation_energy_eV": null, "mean_phonon_energy_meV": null, "huang_rhys_factor": null, "classical_barrier_to_nonradiative_capture_eV": null, "emission_peak_if_radiative_eV": null, "emission_width_at_300_K_eV": null}}, "structure": {"cell": {"a": 7.198, "b": 4.097, "c": 7.235, "beta": 95.52}, "sites": [["Sr", "4i", 0.1469, 0, 0.2676], ["C", "4i", 0.453, 0, 0.0682], ["F", "4i", 0.1775, 0, 0.613]], "relaxed_in": "r²SCAN", "starting_structure": "a calculated one from the Alexandria database"}, "ground_state": {"method": "r²SCAN", "program": "our DFT code", "energy_above_hull_meV_per_atom": 16, "magnetic_order": "none"}, "notes_on_the_results": {"notes": ["Aligned by the mean electrostatic potential, HSE06's valence-band top lies 0.70 eV below r²SCAN's, and its conduction-band bottom 0.34 eV above r²SCAN's, whose gap is 3.97 eV with the supercell's settings. Unless it is said below, a deep level stays put while those edges move, so its depth changes by that edge's shift.", "The formation energies and levels are from single points in our DFT code with r²SCAN, at the same k-point, on the structures that VASP relaxed: the perfect cell's and the defect's at charges of +1, 0 and −1. The elements' energies are our DFT code's too, as the chemical potentials are. The structures, the spins, the orbitals that decide which states count and the relaxation that follows a capture are VASP's. So are r²SCAN's own gap and band edges above, and the energy by which the perfect crystal traps a carrier, which therefore compares only roughly with the energies here.", "The level (+1/−1) takes more than one electron at once (negative U), and there the charge 0 lies 0.26 eV higher.", "At a charge of +1, it has 1 C at 1.11 Å. At a charge of −1, it has 6 F at 2.67 to 2.71 Å, 6 Sr at 2.74 to 2.81 Å and 2 C at 3.19 to 3.22 Å.", "These energies put the crystal 16 meV per atom above its competing phases of other formulas, which is within the functional's error, so it is taken as level with them, which narrows the chemical potentials' range or fixes them. From H₂ gas at 1000 K and 1 bar, whatever else that would form, H⁺ costs −1.74 eV with the Fermi level at the valence-band top.", "At a charge of −1 the defect can capture a hole from the valence-band top, which frees 3.02 eV. The energy that the atoms then give to phonons is uncertain, since before they move the captured carrier may lie partly in a band, so it isn't given, and nor is what follows from it. Any error in HSE06's gap passes into these energies. This capture is at the level (0/−1), 3.02 eV above the valence-band top and 1.99 eV below the conduction-band bottom. That isn't among the levels above, since the state at a charge of 0 misses being stable by 0.26 eV where it comes nearest. In that state, with one unpaired electron and 53% of the atoms' spin on one C, it has 1 C at 1.11 Å. The hole is taken from its band's edge, though by this method it first traps itself in this crystal, by 0.85 eV, which would lower the zero-phonon line by as much.", "F₂ and H₂ are taken as no richer than at 1000 K and 1 bar, and all else is at 0 K. Steam and hydrogen's other gaseous compounds are counted only as solids at 0 K, so in a crystal that hydrogen reduces easily the true formation energy is higher. With the Fermi level less than 1.62 eV above the valence-band top, or less than 0.05 eV below the conduction-band bottom, its energy is below zero, so it would form until it had pushed the Fermi level back."]}, "run_times": {"this_property": ["Our DFT code, r²SCAN single point (6 atoms, 96 k-points): 5 s on 4 vCPUs (AMD EPYC).", "Our DFT code, HSE06 single point with band energies (6 atoms, 50 k-points, bands at 2 k-points): 14 s on 16 vCPUs (AMD EPYC).", "Our DFT code, r²SCAN single point with band energies (6 atoms, 192 k-points, bands at 4 k-points): 7 s on 4 vCPUs (AMD EPYC).", "Our DFT code, r²SCAN DFPT Γ-point phonons, permittivity and Born charges with their ground state (6 atoms, 96 k-points, further k-points of its own for the field's response): 11 s on 16 vCPUs (AMD EPYC).", "pydefect, finite-size charge corrections, 13 runs: 2 s each on 4 vCPUs, summing to 26 s.", "Our DFT code, r²SCAN single point, 4 runs (1 k-point): from 33 s (49 atoms, charged cell) to 55 s (49 atoms, spin-polarised) on 4 vCPUs (Intel Xeon), summing to 2.6 min.", "Its runs, timed or not, include those on the perfect crystal, and any on an element, but not those behind its hull of competing phases."]}}